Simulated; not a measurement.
{"formula": "Gd4Al4O11", "space_group": "P1", "property": "magnetic ground state among collinear orders", "method": {"name": "r²SCAN", "program": "dft", "known_error": "On compounds whose moments are Gd's in our tests, it told rightly whether a magnet has a net moment or is an antiferromagnet in 74 of 88, and gave a net moment to 14 of the 68 antiferromagnets. Its competing phases and elements may have used one too. Put on one zero, their energies agreed within 0.13 meV per atom in nine of ten, but about one magnetic run in fifty ended in another state."}, "notes": ["The moments are spins alone, and a site's is that within a sphere whose radius is about 0.4 of its atom's shortest bond.", "A label such as Gd1 counts that element's sites, in the structure's order.", "The gap in r²SCAN is typically 20 to 30% too narrow, by our tests."], "caution": "Some of these results are doubtful; see the notes after them.", "structure": {"cell": {"a": 5.252, "b": 5.275, "c": 7.44, "alpha": 89.93, "beta": 89.93, "gamma": 89.73}, "sites": [["Gd", "1a", 0, 0, 0], ["Gd", "1a", 0.015, 0.069, 0.5011], ["Gd", "1a", 0.4961, 0.5654, 0.504], ["Gd", "1a", 0.5143, 0.4984, 0.0021], ["Al", "1a", 0.0066, 0.5342, 0.2513], ["Al", "1a", 0.0064, 0.5327, 0.7512], ["Al", "1a", 0.5073, 0.0323, 0.7516], ["Al", "1a", 0.5073, 0.0334, 0.252], ["O", "1a", 0.0799, 0.5454, 0.0004], ["O", "1a", 0.2251, 0.8164, 0.2892], ["O", "1a", 0.2276, 0.8134, 0.7127], ["O", "1a", 0.2897, 0.3172, 0.2912], ["O", "1a", 0.4335, 0.0496, 0.0005], ["O", "1a", 0.5758, 0.0242, 0.5026], ["O", "1a", 0.7264, 0.7527, 0.7901], ["O", "1a", 0.7247, 0.7513, 0.2121], ["O", "1a", 0.7851, 0.2536, 0.7883], ["O", "1a", 0.7903, 0.2501, 0.2127], ["O", "1a", 0.9352, 0.5206, 0.5016]], "relaxed_in": "r²SCAN", "starting_structure": "a calculated one from the Open Quantum Materials Database"}, "values": {"magnetic_order": "antiferromagnetic", "kind_of_order_is_decided_in_this_method": false, "net_moment_μB_per_formula_unit": 0.0, "site_moments_μB": {"Gd1": [6.86, -6.86], "Gd2": [6.87, -6.87], "Gd3": [6.87, -6.87], "Gd4": [6.86, -6.86]}, "list_of_orders": [{"order": "the ground state's order (spins opposed in all of the Gd2–Gd3 pairs at 3.65 Å, all of the Gd1–Gd4 pairs at 3.65 Å, none of the Gd3–Gd4 pairs at 3.72 Å, none of the Gd1–Gd2 pairs at 3.73 Å, all at 3.75 Å, all of the Gd3–Gd4 pairs at 3.75 Å, all of the Gd1–Gd3 pairs at 5.06 Å, all of the bridged Gd2–Gd4 pairs at 5.09 Å, half of the Gd1–Gd3 pairs at 5.10 Å and none at 5.13 Å)", "energy_meV_per_magnetic_atom": -2.6}, {"order": "spins opposed in all of the Gd2–Gd3 pairs at 3.65 Å, all of the Gd1–Gd4 pairs at 3.65 Å, all of the Gd3–Gd4 pairs at 3.72 Å, all of the Gd1–Gd2 pairs at 3.73 Å, all at 3.75 Å, all of the Gd3–Gd4 pairs at 3.75 Å, none of the Gd1–Gd3 pairs at 5.06 Å, none of the bridged Gd2–Gd4 pairs at 5.09 Å, none of the Gd1–Gd3 pairs at 5.10 Å and none at 5.13 Å", "energy_meV_per_magnetic_atom": -2.4}, {"order": "spins opposed in all of the Gd2–Gd3 pairs at 3.65 Å, all of the Gd1–Gd4 pairs at 3.65 Å, none of the Gd3–Gd4 pairs at 3.72 Å, none of the Gd1–Gd2 pairs at 3.73 Å, none at 3.75 Å, none of the Gd3–Gd4 pairs at 3.75 Å, all of the Gd1–Gd3 pairs at 5.06 Å, all of the bridged Gd2–Gd4 pairs at 5.09 Å, all of the Gd1–Gd3 pairs at 5.10 Å and all at 5.13 Å", "energy_meV_per_magnetic_atom": -2.1}, {"order": "parallel spins", "energy_meV_per_magnetic_atom": 0}]}, "ground_state": {"method": "r²SCAN", "program": "dft", "energy_above_hull_meV_per_atom": 76}, "notes_on_the_results": {"notes": ["By their coarse meshes of k-points, the list's energies can be several meV off.", "The magnetic order is undecided, since the lowest states are too close to rank with confidence. One of them has a net moment of 14.0 μB per formula unit, and the values are for another. Spins are opposed in all of the Gd2–Gd3 pairs at 3.65 Å and in all of the Gd1–Gd4 pairs at 3.65 Å. The pairs that O bridges at over 140° are Gd–O–Gd at 5.06 Å (165°) and 5.43 Å (178°), all opposed; Gd–O–Gd at 5.09 Å (164 to 165°), 2/5 opposed; and Gd–O–Gd at 5.13 to 5.28 Å (162 to 170°), all parallel.", "This is the lowest state found from 32 collinear starts. The list's distances and energies, per Gd, are from rougher runs with fewer k-points, on the structure relaxed from parallel spins. With the full k-points, and relaxed only where that promised a gain, this state lies 2.6 meV per Gd below parallel spins. Relaxing this order promised next to no gain, so its structure is the one to which the parallel start relaxed. The list leaves out further states, from −2.0 up."]}}